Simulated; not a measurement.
{"formula": "CaLaAgTe3", "space_group": "P2_1/m", "property": "band gap", "method": {"name": "HSE06, without phonons or spin–orbit coupling, but for the values that name the coupling", "program": "dft", "known_error": "In our tests on 80 compounds of Cu or Ag, HSE06 missed the measured gap by 0.35 eV on average, and was usually too narrow."}, "notes": ["HSE06's band edges were sought on its k-mesh, at points where the ground state's bands lie at or near their edges, and where its own levels pointed to a narrower gap. So a place that symmetry doesn't fix is usually taken from those bands, and is only rough.", "The change that spin–orbit coupling makes to the gap is from HSE06 made self-consistent with it.", "Coordinates of k are in the reciprocal axes of the conventional cell."], "values": {"band_gap_eV": 1.25, "gap_type": "indirect", "valence_top_at": "Γ", "conduction_bottom_at": "zone-boundary point k = (0, 0, 0.5)", "least_direct_gap_eV": 1.41, "least_direct_gap_at": "near k = (0.01, 0, −0.3)", "band_gap_with_spin_orbit_eV": 1.01, "least_direct_gap_with_spin_orbit_eV": 1.26}, "structure": {"cell": {"a": 8.944, "b": 4.37, "c": 9.805, "beta": 102.97}, "sites": [["Ag", "2e", 0.0803, 0.25, 0.0794], ["Ca", "2e", 0.6685, 0.25, 0.6651], ["La", "2e", 0.1865, 0.25, 0.7419], ["Te", "2e", 0.0867, 0.25, 0.3697], ["Te", "2e", 0.5815, 0.25, 0.3374], ["Te", "2e", 0.7459, 0.25, 0.9963]], "relaxed_in": "r²SCAN+rVV10", "starting_structure": "a calculated one from the Alexandria database"}, "ground_state": {"method": "r²SCAN+rVV10", "program": "dft", "energy_above_hull_meV_per_atom": 21, "band_gap_eV": 0.96, "band_gap_with_spin_orbit_eV": 0.76, "magnetic_order": "none"}, "run_times": {"this_property": ["HSE06 single point with band energies (12 atoms, 48 k-points, bands at 5 k-points): 30 s on 32 vCPUs (AMD EPYC).", "HSE06 single point with band energies (12 atoms, 12 k-points, bands at 2 k-points): 14 s on 16 vCPUs (AMD EPYC).", "HSE06 single point (12 atoms, 48 k-points): 25 s on 32 vCPUs (AMD EPYC).", "HSE06+SOC single point with band energies (12 atoms, 12 k-points, bands at 2 k-points): 1.7 min on 32 vCPUs (AMD EPYC).", "Together these used 87 vCPU-minutes."]}}